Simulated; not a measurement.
{"formula": "Ti2Sn", "space_group": "P6_3/mmc", "property": "core-level shift in X-ray photoemission", "of": {"line": "Ti 2p", "reference": "titanium, in space group 194"}, "method": {"name": "r²SCAN without spin–orbit coupling, with a core electron lifted to the Fermi level on one atom in a supercell of 48 atoms, and the valence electrons relaxed (ΔSCF). Our own script subtracts the reference crystal's result", "program": "VASP 6.6.1", "known_error": "In our tests on 43 lines of metals it missed the measured shifts by 0.3 eV on average, and Pd's and Pt's in intermetallics were about 0.6 too high."}, "notes": ["The sites of Ti are numbered as the structure lists them, and a value without a site is the mean over its atoms.", "A positive shift is a higher binding energy than the reference's. The initial-state part is from the level's depth in the ground state, and the screening part is positive where the hole is screened less well than in the reference. Satellites, vibrations and surfaces are left out.", "The level's depth is from the crystal's own cell, and the screening part from two runs of the supercell with the same settings, with the hole and without. There the hole's atom is a species of its own, and the others may have softer PAW files.", "The reference was calculated at its measured structure.", "The remaining notes are on the crystal's structure and ground state.", "A real form can lie above another if it is made at high pressure or temperature. DFT can also misrank two forms, as r²SCAN puts rutile above anatase, and hcp Co above bcc."], "caution": "The crystal's structure or ground state is in some doubt; see the notes after the results.", "values": {"binding_energy_from_the_fermi_level_eV": 453.85, "binding_energy_shift_eV": 0.05, "initial_state_part_eV": 0.07, "screening_part_eV": -0.01, "binding_energy_from_the_fermi_level_by_site_eV": {"Ti1": 453.79, "Ti2": 453.92}, "binding_energy_shift_by_site_eV": {"Ti1": -0.01, "Ti2": 0.12}, "initial_state_part_by_site_eV": {"Ti1": 0.01, "Ti2": 0.13}, "screening_part_by_site_eV": {"Ti1": -0.02, "Ti2": -0.01}, "counted_from": "the Fermi level", "reference_counted_from": "the Fermi level"}, "structure": {"cell": {"a": 4.734, "c": 5.626}, "sites": [["Ti", "2a", 0, 0, 0], ["Ti", "2c", "1/3", "2/3", 0.25], ["Sn", "2d", "1/3", "2/3", 0.75]], "relaxed_in": "r²SCAN", "starting_structure": "a measured one from the Crystallography Open Database"}, "ground_state": {"method": "r²SCAN", "program": "our DFT code", "energy_above_hull_meV_per_atom": 14, "magnetic_order": "none"}, "notes_on_the_results": {"notes": ["The remaining notes are on the crystal's structure and ground state.", "The crystal lies 14 meV per atom above another structure of this formula, one from Alexandria in space group Pnma."]}, "run_times": {"this_property": ["VASP, r²SCAN ground state with its core levels, 2 runs: 37 s (2 atoms, 6,776 k-points) and 1.8 min (6 atoms, 1,089 k-points) on 16 vCPUs (AMD EPYC).", "VASP, r²SCAN ΔSCF core-level binding energy from a ground state and a core-hole run, 3 runs: from 8.3 min (36 atoms, 4×4×4 k-mesh) to 18 min (48 atoms, 48 k-points) on 16 vCPUs, summing to 38 min.", "Together these used 11 vCPU-hours.", "Its runs, timed or not, include those on its reference."]}}